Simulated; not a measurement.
{"formula": "CaMgAg", "space_group": "Pnma", "property": "surface energy and work function", "of": {"face": "(1 0 0)", "termination": "Ag, with Mg at 0.73 Å beneath it as cut"}, "method": {"name": "r²SCAN on a slab", "program": "dft", "known_error": "In our r²SCAN tests, work functions were 0.2 eV too low on average and up to 0.7 (37 faces of 16 crystals), and five elements' mean surface energies within 21% of measurement; compounds' are untested."}, "notes": ["The surface stress is rough: in our test on one face of a metal, it went from 0.8 to 1.9 N/m with the mesh and the thickness.", "The cut breaks 15.2 Ca–Ag (3.20 to 3.21 Å), 15.2 Ca–Mg (3.48 to 3.66 Å) and 5.1 Mg–Ag (2.93 Å) bonds per nm², for the two new faces together.", "The slab is bare and stoichiometric. A learned potential (PET-OMat) chose its cut and starting positions, from which r²SCAN relaxed it. A reconstruction may have been missed, and no other thickness was tried."], "values": {"surface_energy_J_per_m2": 0.87, "work_function_eV": 3.61, "tensile_surface_stress_averaged_over_directions_N_per_m": 0.1, "outer_atoms_move_out_from_slab_middle_A": {"Ag": -0.17}}, "structure": {"cell": {"a": 7.528, "b": 4.453, "c": 8.883}, "sites": [["Ca", "4c", 0.0358, 0.25, 0.1762], ["Mg", "4c", 0.1374, 0.25, 0.5593], ["Ag", "4c", 0.2651, 0.25, 0.8714]], "relaxed_in": "r²SCAN", "starting_structure": "a calculated one from the Materials Cloud three-dimensional crystals database, as copied in the data set Massive Atomic Diversity", "slab": {"atoms": 24, "thickness_A": 15.1, "surface_cell": {"a": 4.45, "b": 8.88, "gamma": 90.0}}}, "ground_state": {"method": "r²SCAN", "program": "dft", "energy_above_hull_meV_per_atom": 0, "magnetic_order": "none"}, "notes_on_the_results": {"notes": ["Another cut of this face gives 0.83 J/m²."]}, "run_times": {"this_property": ["The learned potential PET-OMat, first guess at the structure, which DFT may not use (12 atoms): 6 s on 4 vCPUs (Intel Xeon).", "The learned potential PET-OMat, screening and relaxations of candidate slabs, 3 runs (at most 112 atoms): from 26 s (1 face) to 2.5 min (13 faces) on 16 vCPUs (Intel Xeon), summing to 3.5 min.", "r²SCAN relaxation in a fixed cell, 5 runs (24 atoms, cell with vacuum): from 30 s (45 k-points, 3 steps) to 53 s (45 k-points, 4 steps) on 16 vCPUs (AMD EPYC), summing to 3.2 min.", "r²SCAN single point, 8 runs: from 22 s (12 atoms, 819 k-points) to 78 s (24 atoms, 91 k-points, cell with vacuum) on 16 vCPUs (AMD EPYC), summing to 5.8 min.", "Together these used 3.3 vCPU-hours.", "These runs were for 5 cuts of its faces together."]}}